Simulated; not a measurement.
{"formula": "GeBr2F10", "space_group": "P2_1/c", "property": "phonon spectrum", "method": {"name": "harmonic phonons by finite displacements in r²SCAN+rVV10", "program": "The DFT code for the forces and phonopy 4.13 for the interpolation, with our own scripts for the force constants and sums", "known_error": "In our tests of r²SCAN on insulators without moments, the highest optical frequency at Γ, without any longitudinal shift, was typically 1.3% from the measured one (91 crystals) and the entropy at 298 K 1.2% (62), with nine in ten within about 6 and 4%, but one soft polar mode was 30% too low."}, "notes": ["The force constants are from frozen waves at 8 distinct wavevectors, on a superlattice that is at least 10 Å across.", "The LO–TO splitting is from Born charges and ε∞ found by perturbation theory with r²SCAN.", "The optical frequencies at Γ are without the shift of the longitudinal modes.", "The sums over the modes are given whether or not the crystal survives to each temperature, and leave out anharmonicity and thermal expansion.", "An instability between the calculated wavevectors could be missed, as could a weak one to a uniform strain.", "The Debye temperature is that of a Debye spectrum with the same mean frequency, and can lie far from the usual one, which rests on the sound waves.", "Wavevectors q are in the reciprocal axes of the conventional cell.", "The remaining notes are on the crystal's structure and ground state.", "The gap of a halide in r²SCAN+rVV10 is typically 25 to 35% too narrow, by our tests."], "caution": "Some of these results are doubtful; see the notes after them.", "structure": {"cell": {"a": 5.045, "b": 12.551, "c": 6.46, "beta": 115.41}, "sites": [["Ge", "2a", 0, 0, 0], ["Br", "4e", 0.317, 0.1374, 0.6628], ["F", "4e", 0.0104, 0.1823, 0.4226], ["F", "4e", -0.0093, 0.0403, 0.7229], ["F", "4e", 0.2873, 0.5979, 0.5358], ["F", "4e", 0.2692, 0.0951, 0.1425], ["F", "4e", 0.4469, 0.7141, 0.9101]], "relaxed_in": "r²SCAN+rVV10", "starting_structure": "a calculated one from the Materials Project"}, "values": {"has_imaginary_modes": false, "highest_frequency_cm-1": 731, "optical_frequencies_at_gamma_cm-1": [36, 38, 45, 46, 55, 55, 73, 75, 75, 85, 88, 91, 94, 102, 108, 121, 127, 129, 129, 149, 150, 151, 152, 169, 172, 176, 181, 185, 192, 196, 197, 201, 203, 221, 224, 225, 226, 282, 286, 286, 290, 290, 300, 305, 306, 313, 327, 340, 342, 346, 349, 350, 351, 378, 380, 407, 411, 490, 491, 494, 495, 515, 557, 628, 631, 632, 632, 638, 639, 663, 665, 668, 671, 706, 720], "highest_longitudinal_frequency_at_gamma_cm-1": 731, "frequencies_at_zone_boundary_cm-1": {"q = (0, 1/2, 0)": [24, 24, 25, 25, 32, 32, 43, 43, 70, 70, 75, 75, 87, 87, 92, 92, 106, 106, 124, 124, 131, 131, 150, 150, 152, 152, 171, 171, 178, 178, 191, 191, 196, 196, 203, 203, 223, 223, 226, 226, 286, 286, 290, 290, 300, 300, 305, 305, 327, 327, 341, 341, 347, 347, 351, 351, 381, 381, 409, 409, 492, 492, 493, 493, 558, 558, 630, 630, 634, 634, 638, 638, 664, 664, 672, 672, 720, 720], "q = (0, 1/2, 1/2)": [34, 34, 41, 41, 42, 42, 55, 55, 59, 59, 66, 66, 78, 78, 95, 95, 97, 97, 127, 127, 132, 132, 147, 147, 151, 151, 181, 181, 184, 184, 190, 190, 192, 192, 206, 206, 218, 218, 224, 224, 279, 279, 286, 286, 293, 293, 309, 309, 315, 315, 342, 342, 350, 350, 358, 358, 397, 397, 404, 404, 494, 494, 511, 511, 539, 539, 629, 629, 639, 639, 640, 640, 670, 670, 678, 678, 712, 712], "q = (0, 0, 1/2)": [34, 34, 41, 41, 46, 46, 53, 53, 60, 60, 67, 67, 73, 73, 95, 95, 100, 100, 126, 126, 133, 133, 148, 148, 151, 151, 180, 180, 184, 184, 189, 189, 194, 194, 205, 205, 217, 217, 224, 224, 279, 279, 286, 286, 294, 294, 308, 308, 316, 316, 342, 342, 350, 350, 358, 358, 397, 397, 404, 404, 494, 494, 508, 508, 542, 542, 629, 629, 638, 638, 641, 641, 670, 670, 678, 678, 712, 712], "q = (1/2, 0, 0)": [36, 49, 59, 61, 64, 64, 66, 71, 73, 73, 80, 80, 84, 87, 89, 92, 103, 110, 120, 128, 129, 135, 142, 142, 144, 148, 165, 165, 165, 165, 174, 179, 200, 202, 211, 211, 213, 219, 224, 226, 266, 268, 283, 286, 297, 297, 300, 302, 314, 317, 355, 356, 359, 362, 362, 363, 390, 393, 442, 447, 486, 492, 494, 498, 515, 522, 629, 632, 635, 647, 657, 660, 665, 670, 674, 674, 708, 714], "q = (1/2, 1/2, 0)": [42, 42, 59, 59, 66, 66, 71, 71, 72, 72, 80, 80, 84, 84, 89, 89, 108, 108, 124, 124, 131, 131, 142, 142, 147, 147, 164, 164, 166, 166, 177, 177, 200, 200, 211, 211, 216, 216, 225, 225, 267, 267, 284, 284, 297, 297, 301, 301, 315, 315, 356, 356, 361, 361, 362, 362, 391, 391, 445, 445, 489, 489, 494, 494, 520, 520, 630, 630, 641, 641, 660, 660, 667, 667, 674, 674, 711, 711], "q = (1/2, 0, 1/2)": [45, 45, 53, 53, 60, 60, 66, 66, 67, 67, 76, 76, 88, 88, 92, 92, 110, 110, 128, 128, 131, 131, 145, 145, 147, 147, 164, 164, 168, 168, 176, 176, 205, 205, 211, 211, 214, 214, 230, 230, 272, 272, 286, 286, 296, 296, 300, 300, 320, 320, 351, 351, 359, 359, 363, 363, 381, 381, 442, 442, 488, 488, 496, 496, 528, 528, 634, 634, 646, 646, 648, 648, 663, 663, 671, 671, 710, 710], "q = (1/2, 1/2, 1/2)": [49, 49, 54, 54, 56, 56, 64, 64, 67, 67, 78, 78, 88, 88, 92, 92, 110, 110, 130, 130, 131, 131, 144, 144, 146, 146, 164, 164, 169, 169, 175, 175, 206, 206, 211, 211, 214, 214, 230, 230, 272, 272, 286, 286, 296, 296, 300, 300, 320, 320, 351, 351, 359, 359, 363, 363, 381, 381, 441, 441, 491, 491, 495, 495, 526, 526, 634, 634, 645, 645, 649, 649, 663, 663, 671, 671, 710, 710]}, "dispersion_cm-1": {"(ζ, 0, 0)": {"ζ = 0": [0, 0, 0, 36, 38, 45, 46, 55, 55, 73, 75, 75, 87, 88, 91, 93, 102, 114, 121, 127, 129, 129, 150, 150, 151, 152, 169, 172, 176, 185, 186, 192, 197, 198, 203, 214, 221, 224, 226, 229, 282, 286, 290, 290, 292, 305, 306, 313, 315, 327, 340, 342, 349, 350, 351, 351, 378, 396, 407, 411, 490, 494, 495, 515, 519, 588, 628, 631, 632, 638, 639, 662, 663, 668, 670, 671, 706, 731], "ζ = 1/4*": [25, 35, 38, 38, 50, 52, 60, 62, 67, 72, 76, 80, 84, 86, 93, 94, 108, 116, 118, 118, 138, 138, 144, 144, 148, 150, 161, 163, 169, 174, 179, 185, 196, 202, 211, 217, 222, 223, 229, 230, 266, 272, 284, 291, 296, 296, 304, 304, 314, 319, 351, 353, 355, 356, 358, 359, 384, 394, 425, 428, 488, 490, 503, 512, 516, 542, 630, 633, 635, 642, 655, 662, 667, 667, 671, 673, 707, 722], "ζ = 1/2": [36, 49, 59, 61, 64, 64, 66, 71, 73, 73, 80, 80, 84, 87, 89, 92, 103, 110, 120, 128, 129, 135, 142, 142, 144, 148, 165, 165, 165, 165, 174, 179, 200, 202, 211, 211, 213, 219, 224, 226, 266, 268, 283, 286, 297, 297, 300, 302, 314, 317, 355, 356, 359, 362, 362, 363, 390, 393, 442, 447, 486, 492, 494, 498, 515, 522, 629, 632, 635, 647, 657, 660, 665, 670, 674, 674, 708, 714]}, "(0, ζ, 0)": {"ζ = 0": [0, 0, 0, 36, 38, 45, 46, 55, 55, 73, 75, 75, 85, 88, 91, 94, 103, 108, 121, 127, 129, 133, 149, 151, 152, 153, 169, 172, 176, 181, 190, 192, 196, 197, 201, 204, 221, 224, 225, 227, 286, 286, 290, 290, 300, 300, 305, 306, 327, 328, 340, 342, 346, 349, 350, 351, 380, 381, 407, 411, 490, 491, 494, 495, 557, 559, 628, 632, 632, 634, 638, 639, 663, 665, 671, 673, 720, 720], "ζ = 1/4*": [13, 13, 16, 33, 37, 39, 45, 48, 62, 74, 75, 75, 85, 88, 92, 93, 104, 107, 122, 126, 130, 133, 149, 150, 152, 153, 170, 172, 177, 180, 190, 192, 196, 197, 201, 204, 222, 224, 226, 227, 286, 286, 290, 290, 300, 300, 305, 306, 327, 328, 340, 341, 346, 349, 351, 351, 380, 381, 408, 410, 490, 491, 494, 494, 557, 559, 629, 631, 633, 634, 638, 639, 663, 665, 671, 673, 720, 720], "ζ = 1/2": [24, 24, 25, 25, 32, 32, 43, 43, 70, 70, 75, 75, 87, 87, 92, 92, 106, 106, 124, 124, 131, 131, 150, 150, 152, 152, 171, 171, 178, 178, 191, 191, 196, 196, 203, 203, 223, 223, 226, 226, 286, 286, 290, 290, 300, 300, 305, 305, 327, 327, 341, 341, 347, 347, 351, 351, 381, 381, 409, 409, 492, 492, 493, 493, 558, 558, 630, 630, 634, 634, 638, 638, 664, 664, 672, 672, 720, 720]}, "(0, 0, ζ)": {"ζ = 0": [0, 0, 0, 36, 38, 45, 46, 55, 55, 73, 75, 75, 86, 88, 91, 93, 102, 108, 121, 127, 129, 133, 150, 151, 152, 153, 169, 172, 176, 181, 185, 192, 196, 197, 202, 203, 221, 224, 225, 226, 282, 286, 286, 290, 290, 305, 306, 307, 313, 336, 340, 342, 347, 349, 350, 351, 378, 404, 407, 411, 490, 492, 494, 495, 515, 599, 628, 631, 632, 637, 638, 639, 663, 668, 671, 683, 706, 722], "ζ = 1/4*": [17, 23, 36, 37, 37, 41, 44, 50, 66, 68, 74, 75, 78, 83, 91, 92, 102, 103, 124, 128, 130, 133, 148, 150, 150, 151, 176, 176, 182, 185, 186, 191, 191, 197, 203, 205, 219, 221, 225, 225, 280, 283, 286, 290, 290, 299, 306, 309, 314, 324, 342, 342, 347, 350, 354, 356, 388, 402, 406, 407, 492, 494, 498, 503, 523, 576, 629, 630, 636, 637, 639, 641, 668, 670, 671, 683, 708, 718], "ζ = 1/2": [34, 34, 41, 41, 46, 46, 53, 53, 60, 60, 67, 67, 73, 73, 95, 95, 100, 100, 126, 126, 133, 133, 148, 148, 151, 151, 180, 180, 184, 184, 189, 189, 194, 194, 205, 205, 217, 217, 224, 224, 279, 279, 286, 286, 294, 294, 308, 308, 316, 316, 342, 342, 350, 350, 358, 358, 397, 397, 404, 404, 494, 494, 508, 508, 542, 542, 629, 629, 638, 638, 641, 641, 670, 670, 678, 678, 712, 712]}}, "density_of_states": {"bin_width_cm-1": 40, "percent_of_modes": [3, 13, 8, 10, 9, 9, 2, 10, 7, 4, 2, 1, 6, 2, 0, 5, 8, 2, 0]}, "mean_frequency_cm-1": 292, "mean_frequency_by_element_cm-1": {"Ge": 300, "Br": 201, "F": 310}, "debye_temperature_of_the_mean_frequency_K": 561, "widest_gap_cm-1": 39, "branch_groups": [{"branches": 40, "range_cm-1": [0, 233], "kinetic_energy_percent": {"F": 70, "Br": 24}}, {"branches": 16, "range_cm-1": [265, 366], "kinetic_energy_percent": {"F": 85, "Ge": 10}}, {"branches": 4, "range_cm-1": [378, 447], "kinetic_energy_percent": {"F": 87}}, {"branches": 6, "range_cm-1": [486, 599], "kinetic_energy_percent": {"F": 87, "Ge": 12}}, {"branches": 10, "range_cm-1": [626, 683], "kinetic_energy_percent": {"F": 84, "Br": 14}}, {"branches": 2, "range_cm-1": [706, 731], "kinetic_energy_percent": {"F": 69, "Ge": 30}}], "zero_point_energy_meV_per_atom": 54.4, "vibrational_free_energy_meV_per_atom": {"50 K": 54, "100 K": 50, "200 K": 36, "298 K": 12, "600 K": -97, "1000 K": -299}, "vibrational_entropy_J_per_K_mol_atoms": {"50 K": 3.6, "100 K": 9.2, "200 K": 19.0, "298 K": 26.5, "600 K": 42.1, "1000 K": 54.3}, "isochoric_heat_capacity_J_per_K_mol_atoms": {"50 K": 5.6, "100 K": 10.9, "200 K": 17.3, "298 K": 20.4, "600 K": 23.5, "1000 K": 24.4}, "isochoric_specific_heat_at_298_K_J_per_g_K": 0.628, "mean_on_site_force_constant_N_per_m": {"Ge": 577, "Br": 360, "F": 153}, "rms_displacement_along_one_axis_at_298_K_Å": null, "rms_displacement_along_one_axis_at_0_K_Å": null, "rms_displacement_by_axis_at_298_K_Å": null}, "ground_state": {"method": "r²SCAN+rVV10", "program": "dft", "energy_above_hull_meV_per_atom": 0, "magnetic_order": "none"}, "notes_on_the_results": {"notes": ["No mode is imaginary at the wavevectors that were calculated. Between them the interpolation dips to 10i cm⁻¹ in a few modes, which is probably its own error.", "The zone's boundary is listed only where a wave doubles the cell. The softest mode there has 45% of its kinetic energy on F, 38% on Br and 17% on Ge, and moves the atoms mostly along c.", "The displacements are unsettled and may be far off, and the sums at 50 to 200 K are less sure than the rest, since they rest on the longest waves, which the interpolation makes too soft.", "The dispersion's lines are in the reciprocal axes of the conventional cell, and run from Γ up to the wave that doubles the primitive cell. A point with * is interpolated, which is least sure for the lowest branches, and can make a real mode imaginary. At ζ = 0 the longitudinal modes have their shift for that direction. Here the interpolation may well make the lowest modes too soft."]}, "run_times": {"this_property": ["r²SCAN+rVV10 single point, 186 runs: from 9 s (26 atoms, 48 k-points) to 51 s (52 atoms, 24 k-points) on 16 vCPUs, summing to 69 min.", "r²SCAN DFPT permittivity and Born charges with their ground state (26 atoms, 24 k-points, further k-points of its own for the field's response): 23 s on 16 vCPUs (AMD EPYC).", "phonopy, phonon spectrum and thermal properties from given force constants (26 atoms): 8 s on 4 vCPUs (AMD EPYC).", "phonopy, phonon density of states from given force constants (26 atoms): 3 s on 4 vCPUs (AMD EPYC).", "phonopy, phonon dispersion from given force constants (26 atoms): 2 s on 4 vCPUs (AMD EPYC).", "Together these used 19 vCPU-hours."]}}